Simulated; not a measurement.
{"formula": "Sr11InSb9", "space_group": "Iba2", "property": "orbital make-up of the electronic states", "method": {"name": "r²SCAN+rVV10, with Löwdin's projections of the states", "program": "our DFT code", "known_error": "In our tests on 61 crystals, our DFT code and VASP agreed within 0.05 eV on a centre and 1 point on a share nine times in ten, but another choice of orbitals often changes a share by 10 to 60% of itself, and typically moves a centre by 0.1 eV, or by 0.3 for an early metal's d and 0.7 for a metal's p."}, "notes": ["Our DFT code projects the states on free atoms' orbitals, made orthogonal by Löwdin's method, and our own script averages over energy, so counts and shares are approximate.", "A shell's centre is the mean energy of the middle 80% of its filled states, over all its element's atoms, and its marks are the means around their 10% and 90% points. Its count includes its share of the bonds, so a formally empty shell has one too.", "Energies are from the valence-band top, and states are counted down to −17 eV. A shell may have gaps between its marks, so its centre is a mean and needn't be a level. Weight in a distant band can pull a mark far out, and the centre too.", "The shares of the highest filled and the lowest empty state are means over any states that are degenerate with them. Those within 0.3 eV can differ, since a flatter band nearby can outweigh that state.", "The rest of the states lies in shells that aren't named, such as most elements' outer s, or in no orbital, as between the atoms. Most metals' empty p shells aren't projected on, so their neighbours' counts and shares take in part of that weight.", "The empty d shell of Sr is projected on for the shares, and not for the counts.", "The d shell of Sr is wide enough to take in part of the neighbours' states, so its weight in the filled states can be too high.", "These states are calculated without spin–orbit coupling, which would split In 5p and Sb 5p.", "The remaining notes are on the crystal's structure and ground state.", "Without spin–orbit coupling, a narrow gap in r²SCAN+rVV10 of a compound of Sb, Te, Hg or Tl can be too wide as well as too narrow."], "structure": {"cell": {"a": 12.423, "b": 13.13, "c": 17.573}, "sites": [["Sr", "4a", 0, 0, 0], ["Sr", "8c", 0.0734, 0.2777, 0.0219], ["Sr", "8c", 0.0902, 0.2727, 0.3381], ["Sr", "8c", 0.1589, 0.1739, 0.6797], ["Sr", "8c", 0.1835, 0.4464, 0.5514], ["Sr", "8c", 0.1855, 0.442, 0.8098], ["In", "4a", 0, 0, 0.2862], ["Sb", "4b", 0, 0.5, 0.4286], ["Sb", "8c", 0.0339, 0.396, 0.1828], ["Sb", "8c", 0.1291, 0.1164, 0.1767], ["Sb", "8c", 0.1464, 0.1385, 0.8684], ["Sb", "8c", 0.1766, 0.1782, 0.4974]], "relaxed_in": "r²SCAN+rVV10", "starting_structure": "a measured one from the Crystallography Open Database"}, "values": {"filled_shells": {"In 5s": {"electrons_per_atom": 1.2, "centre_eV": -5.96, "lower_mark_eV": -9.4, "upper_mark_eV": -3.6}, "In 5p": {"electrons_per_atom": 2.1, "centre_eV": null, "lower_mark_eV": null, "upper_mark_eV": -1.0}, "Sb 5s": {"electrons_per_atom": 1.8, "centre_eV": -8.45, "lower_mark_eV": -9.5, "upper_mark_eV": -6.4}, "Sb 5p": {"electrons_per_atom": 4.6, "centre_eV": -1.54, "lower_mark_eV": -2.9, "upper_mark_eV": -0.6}}, "shares_within_0.3_eV_of_the_valence_band_top_percent": {"Sb 5p": 75, "Sr 4d": 18, "In 5p": 2, "Sb 5s": 1, "the rest": 3}, "shares_within_0.3_eV_of_the_conduction_band_bottom_percent": {"Sr 4d": 50, "Sb 5p": 22, "In 5s": 12, "Sb 5s": 3, "In 5p": 2, "the rest": 11}, "shares_of_the_highest_filled_state_percent": {"Sb 5p": 82, "Sr 4d": 11, "In 5p": 3, "Sb 5s": 1, "the rest": 3}, "shares_of_the_lowest_empty_state_percent": {"Sr 4d": 49, "Sb 5p": 23, "In 5s": 11, "Sb 5s": 2, "In 5p": 1, "the rest": 13}}, "ground_state": {"method": "r²SCAN+rVV10", "program": "our DFT code", "energy_above_hull_meV_per_atom": 0, "magnetic_order": "none"}, "notes_on_the_results": {"notes": ["Part of In 5p lies far down, among the s bands, which pull its lower mark down to −8.7 eV, and can pull its centre too, which comes out at −3.64 eV, so neither is given as a value."]}, "run_times": {"this_property": ["Our DFT code, r²SCAN+rVV10 single point with density of states, 2 runs (42 atoms, 3×3×3 k-mesh, 6×6×6 k-mesh for the density of states): 16 to 17 min each on 16 vCPUs (AMD EPYC).", "Of these, the runs added for the analysis of the shells (methods run: r²SCAN+rVV10) used 4.6 vCPU-hours.", "Of these, the runs added for the analysis of the band edges (methods run: r²SCAN+rVV10) used 4.4 vCPU-hours.", "A calculation may also rest on runs that weren't added for it."]}}